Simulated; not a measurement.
{"formula": "ScZr2N3", "space_group": "P-3m1", "property": "surface energy and work function", "of": {"face": "(1 0 -1 1)", "termination": "half a plane of Sc, with N at 0.44 Å beneath it as cut"}, "method": {"name": "r²SCAN on a slab", "program": "dft", "known_error": "In our r²SCAN tests, work functions were 0.2 eV too low on average and up to 0.7 (37 faces of 16 crystals), and five elements' mean surface energies within 21% of measurement; compounds' are untested."}, "notes": ["The surface stress is rough: in our test on one face of a metal, it went from 0.8 to 1.9 N/m with the mesh and the thickness.", "The cut leaves half of one plane on each side, and a face that ends in a whole plane can have very different values.", "The slab is bare and stoichiometric. A learned potential (PET-OMat) chose its cut and starting positions, from which r²SCAN relaxed it. A reconstruction may have been missed, and no other thickness was tried."], "structure": {"cell": {"a": 3.22, "c": 7.901}, "sites": [["Sc", "1a", 0, 0, 0], ["Zr", "2d", "1/3", "2/3", 0.3326], ["N", "1b", 0, 0, 0.5], ["N", "2d", "1/3", "2/3", 0.8352]], "relaxed_in": "r²SCAN", "starting_structure": "a calculated one from the Open Quantum Materials Database", "slab": {"atoms": 60, "thickness_A": 13.1, "surface_cell": {"a": 6.44, "b": 8.53, "gamma": 79.1}}}, "values": {"surface_energy_J_per_m2": 2.17, "work_function_eV": 2.59, "tensile_surface_stress_averaged_over_directions_N_per_m": 1.3, "outer_atoms_move_out_from_slab_middle_A": {"Sc": -0.13}}, "ground_state": {"method": "r²SCAN", "program": "dft", "energy_above_hull_meV_per_atom": 12, "magnetic_order": "none"}, "notes_on_the_results": {"notes": ["The cut breaks 22.2 Zr–Zr (3.22 to 3.23 Å), 14.8 Zr–N (2.28 Å), 11.1 Sc–N (2.27 Å), 11.1 Sc–Sc (3.22 Å) and 11.1 Sc–Zr (3.22 Å) bonds per nm², for the two new faces together.", "Another cut of this face gives 2.11 J/m², as the mean of its two sides.", "Another cut of this face gives 2.01 J/m².", "The remaining notes are on the crystal's structure and ground state.", "Another structure of this formula, one from Alexandria in space group Immm, lies 10 meV per atom below the crystal."]}, "run_times": {"this_property": ["The learned potential PET-OMat, first guess at the structure, which DFT may not use (6 atoms): 9 s on 4 vCPUs (Intel Xeon).", "The learned potential PET-OMat, screening and relaxations of candidate slabs, 3 runs (at most 112 atoms): from 30 s (1 face) to 2.1 min (14 faces) on 16 vCPUs, summing to 3.3 min.", "r²SCAN relaxation in a fixed cell, 6 runs (cell with vacuum): from 10 s (12 atoms, 144 k-points, 6 steps) to 3.2 min (30 atoms, 60 k-points, 7 steps) on 16 vCPUs, summing to 6.4 min.", "r²SCAN single point, 7 runs: from 24 s (30 atoms, 102 k-points, cell with vacuum) to 2.1 min (30 atoms, 119 k-points, cell with vacuum) on 16 vCPUs, summing to 6.4 min.", "r²SCAN single point, 4 runs: from 18 s (6 atoms, 2,601 k-points) to 1.7 min (6 atoms, 2,975 k-points) on 4 vCPUs (Intel Xeon), summing to 4.2 min.", "Together these used 4.6 vCPU-hours.", "These runs were for 6 cuts of its faces together."]}}